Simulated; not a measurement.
{"material": "Pd(111) on MoB(110) (α-MoB structure)", "family": "metal films on borides", "design": {"metal": "Pd(111)", "substrate": "MoB(110)"}, "interface": "Pd(111) on MoB(110) (α-MoB structure)", "metal_structure": "fcc", "model": "A clean film on a clean face, at 0 K. It is strained to a common cell with at least six of its atoms to a layer, and never to a smaller one or a multiple of that, even where the two lattices match, so it usually meets the face at many different sites. The work of adhesion is the work to part them, or twice the metal's surface energy if that is less. The contact angle follows from it by the Young–Dupré equation.", "method": "r²SCAN+rVV10 with PAW at 450 eV, in the DFT code. The learned potential PET-MAD searched for the face's reconstruction and the film's placing, and DFT relaxed the lowest that it found, with the ceramic's lower half held and the film's outer layers rigid. There is no dipole correction. Each material's crystal and surface energy, and an insulator's band edges, were calculated once beforehand, and aren't among this design's timed runs.", "check_against_measurements": {"summary": "The work of adhesion was compared with published wetting, mostly read at second hand (Samsonov 1973, Passerone 2006 and 2007, and others). Nearly all is of liquid drops, whose works were divided by 0.78, the median ratio of the liquids' measured tensions to the calculated surface energies. On 18 pairs, changes were 1.21 J/m² off, against 1.36 for predicting none. All 18 were calculated to wet fully, though 13 were measured at over 90°, perhaps on oxidised faces. Each value is then twice the metal's surface energy, whatever the substrate. With one disputed pair, Cu on TiB₂, the method is no better than predicting no change. The height is unchecked. Those pairs are all on TiB₂, ZrB₂ and HfB₂, so the other borides are unchecked, as are films of Sb, Bi and compounds.", "properties": {"work of adhesion": {"bar": "missed, with an error in a change of 1.21 J/m² where at most 0.45 was allowed, and 55% of signs right where 80% were needed", "least_change_taken_as_resolved": "1.3 J/m²"}}}, "known_limit": "The work to part is the strained film's, while the metal's surface energy is the unstrained one. The contact angle, the cap on the work of adhesion and any interface energy therefore mix the two, and may be biased where the strain changes the film's area by over 5%, as it does in this cell. The size of that bias wasn't calculated.", "caution": "Some of these results are doubtful; see the notes after them.", "work_of_adhesion_J_per_m2": 3.78, "work_to_part_J_per_m2": 4.01, "work_to_part_before_sides_relax_J_per_m2": 4.85, "work_to_part_by_PET_MAD_J_per_m2": 3.4, "given_back_as_sides_relax_J_per_m2": {"film": 0.63, "ceramic": 0.21}, "contact_angle_degrees": 0, "metal_surface_energy_J_per_m2": 1.89, "ceramic_surface_energy_mean_of_both_faces_J_per_m2": 3.14, "first_layer_above_highest_ceramic_atom_angstrom": 1.55, "first_layer_to_nearest_ceramic_atom": {"Pd–Mo": {"least_angstrom": 2.57, "mean_angstrom": 2.69, "film_atoms": 21, "film_atoms_near_the_least": 21, "near_means_within_angstrom": 0.35}, "Pd–B": {"least_angstrom": 2.06, "mean_angstrom": 2.32, "film_atoms": 21, "film_atoms_near_the_least": 15, "near_means_within_angstrom": 0.35}}, "in_the_top_angstrom_of_a_cell_of_the_bare_face": "4 B and 2 Mo", "area_angstrom2": 149.0, "film_principal_strains": [0.0596, 0.0211], "angle_as_laid_between_film_shortest_in_plane_bond_and_face_shortest_repeat_degrees": 16.5, "k_mesh": [3, 2, 1], "crystals": ["MoB is indexed in I41/amd, with a = 3.111 Å, c = 16.931 Å, as DFT relaxed it. It started from the Crystallography Open Database's entry 9008953, which PET-MAD relaxed first."], "structure_relaxed_by_PET_MAD": {"cell_angstrom": [[-7.64, -4.259, 0.0], [12.067, -12.776, 0.0], [0.0, 0.0, 27.133]], "elements": ["Mo", "Mo", "Mo", "Mo", "Mo", "Mo", "Mo", "Mo", "B", "B", "B", "B", "B", "B", "B", "B", "Mo", "Mo", "Mo", "Mo", "Mo", "Mo", "Mo", "Mo", "B", "B", "B", "B", "B", "B", "B", "B", "Mo", "Mo", "Mo", "Mo", "Mo", "Mo", "Mo", "Mo", "B", "B", "B", "B", "B", "B", "B", "B", "Mo", "Mo", "Mo", "Mo", "Mo", "Mo", "Mo", "Mo", "B", "B", "B", "B", "B", "B", "B", "B", "Mo", "Mo", "Mo", "Mo", "Mo", "Mo", "Mo", "Mo", "B", "B", "B", "B", "B", "B", "B", "B", "Mo", "Mo", "Mo", "Mo", "Mo", "Mo", "Mo", "Mo", "B", "B", "B", "B", "B", "B", "B", "B", "Mo", "Mo", "Mo", "Mo", "Mo", "Mo", "Mo", "Mo", "B", "B", "B", "B", "B", "B", "B", "B", "Mo", "Mo", "Mo", "Mo", "Mo", "Mo", "Mo", "Mo", "B", "B", "B", "B", "B", "B", "B", "B", "Pd", "Pd", "Pd", "Pd", "Pd", "Pd", "Pd", "Pd", "Pd", "Pd", "Pd", "Pd", "Pd", "Pd", "Pd", "Pd", "Pd", "Pd", "Pd", "Pd", "Pd", "Pd", "Pd", "Pd", "Pd", "Pd", "Pd", "Pd", "Pd", "Pd", "Pd", "Pd", "Pd", "Pd", "Pd", "Pd", "Pd", "Pd", "Pd", "Pd", "Pd", "Pd", "Pd", "Pd", "Pd", "Pd", "Pd", "Pd", "Pd", "Pd", "Pd", "Pd", "Pd", "Pd", "Pd", "Pd", "Pd", "Pd", "Pd", "Pd", "Pd", "Pd", "Pd", "Pd", "Pd", "Pd", "Pd", "Pd", "Pd", "Pd", "Pd", "Pd", "Pd", "Pd", "Pd", "Pd", "Pd", "Pd", "Pd", "Pd", "Pd", "Pd", "Pd", "Pd"], "positions_angstrom": [[4.927, -5.542, 5.65], [-3.82, -5.542, 5.65], [7.14, -14.059, 5.65], [6.034, -9.8, 5.65], [-0.499, -11.494, 5.649], [-1.606, -7.235, 5.649], [-2.713, -2.976, 5.649], [8.248, -11.494, 5.649], [-0.396, -9.177, 5.5], [-1.502, -4.918, 5.5], [9.458, -13.436, 5.5], [8.351, -9.177, 5.5], [4.824, -7.859, 5.5], [-3.923, -7.859, 5.5], [-5.03, -3.6, 5.5], [5.931, -12.118, 5.5], [2.832, -7.217, 6.621], [1.726, -2.958, 6.621], [5.046, -15.734, 6.621], [3.939, -11.476, 6.621], [1.594, -9.819, 6.621], [0.487, -5.56, 6.621], [-0.62, -1.301, 6.621], [2.701, -14.077, 6.621], [1.63, -12.1, 6.202], [0.523, -7.842, 6.202], [-0.584, -3.583, 6.202], [10.376, -12.1, 6.202], [2.8, -4.935, 6.207], [-5.947, -4.935, 6.207], [5.014, -13.452, 6.207], [3.907, -9.194, 6.207], [5.484, -7.685, 7.715], [-3.262, -7.685, 7.715], [-4.369, -3.427, 7.715], [6.591, -11.944, 7.715], [-1.057, -9.35, 7.715], [-2.164, -5.091, 7.715], [8.796, -13.609, 7.715], [7.689, -9.35, 7.715], [0.218, -11.313, 7.713], [-0.888, -7.054, 7.713], [-1.995, -2.796, 7.713], [8.965, -11.313, 7.713], [4.207, -5.722, 7.712], [-4.539, -5.722, 7.712], [6.421, -14.239, 7.712], [5.314, -9.981, 7.712], [2.253, -5.098, 8.771], [-6.494, -5.098, 8.771], [4.466, -13.615, 8.771], [3.36, -9.356, 8.771], [2.174, -11.937, 8.771], [1.068, -7.679, 8.771], [-0.039, -3.42, 8.771], [10.921, -11.937, 8.771], [0.94, -9.985, 8.771], [-0.167, -5.726, 8.771], [-1.274, -1.468, 8.771], [2.047, -14.244, 8.771], [3.487, -7.05, 8.771], [2.38, -2.791, 8.771], [5.701, -15.567, 8.771], [4.594, -11.309, 8.771], [4.906, -5.552, 9.91], [-3.848, -5.553, 9.933], [7.116, -14.066, 9.924], [6.01, -9.812, 9.922], [-0.478, -11.486, 9.908], [-1.586, -7.225, 9.926], [-2.682, -2.963, 9.92], [8.268, -11.479, 9.928], [-0.347, -9.182, 9.923], [-1.452, -4.927, 9.934], [9.515, -13.432, 9.923], [8.4, -9.185, 9.932], [4.773, -7.855, 9.92], [-3.98, -7.856, 9.927], [-5.085, -3.601, 9.923], [5.881, -12.112, 9.935], [2.776, -7.226, 10.93], [1.68, -2.962, 10.987], [5.001, -15.739, 10.984], [3.895, -11.482, 10.957], [1.65, -9.814, 10.933], [0.53, -5.562, 10.978], [-0.555, -1.289, 10.991], [2.749, -14.073, 10.97], [1.475, -12.12, 10.964], [0.374, -7.862, 10.97], [-0.716, -3.604, 10.975], [10.239, -12.114, 10.959], [2.946, -4.922, 10.965], [-5.81, -4.919, 10.985], [5.149, -13.436, 10.974], [4.054, -9.179, 10.96], [5.454, -7.666, 12.089], [-3.285, -7.711, 12.088], [-4.412, -3.429, 12.088], [6.53, -11.943, 12.126], [-1.015, -9.383, 12.09], [-2.114, -5.09, 12.126], [8.854, -13.584, 12.087], [7.701, -9.338, 12.102], [0.193, -11.331, 12.212], [-0.931, -7.069, 12.238], [-1.977, -2.781, 12.113], [8.848, -11.323, 12.31], [4.247, -5.711, 12.208], [-4.46, -5.712, 12.282], [6.459, -14.236, 12.176], [5.365, -9.964, 12.27], [2.202, -5.122, 13.073], [-6.48, -5.082, 13.124], [4.443, -13.628, 13.084], [3.283, -9.34, 13.038], [2.238, -11.958, 13.054], [1.147, -7.7, 13.055], [0.002, -3.444, 13.096], [10.924, -11.895, 13.07], [0.979, -10.042, 13.129], [-0.154, -5.778, 13.265], [-1.21, -1.432, 13.203], [2.003, -14.259, 13.176], [3.489, -7.019, 13.112], [2.364, -2.792, 13.172], [5.72, -15.555, 13.202], [4.536, -11.259, 13.207], [11.497, -31.034, 14.295], [9.796, -29.051, 14.999], [9.219, -32.673, 15.128], [7.698, -24.662, 15.082], [7.449, -27.751, 15.216], [7.145, -30.825, 15.096], [14.01, -30.036, 14.979], [5.368, -23.236, 15.206], [5.143, -26.37, 15.072], [12.512, -25.038, 14.919], [12.364, -27.938, 14.514], [1.797, -19.843, 14.159], [3.082, -21.964, 14.981], [3.068, -24.737, 14.396], [10.39, -23.482, 14.576], [10.038, -26.29, 14.532], [-0.443, -20.979, 14.964], [0.736, -23.263, 14.453], [8.416, -21.856, 14.941], [4.168, -18.725, 15.158], [6.155, -20.459, 15.132], [13.173, -28.938, 17.183], [10.825, -27.56, 17.072], [10.793, -30.448, 17.089], [8.5, -23.287, 17.232], [8.437, -26.174, 17.205], [8.316, -29.072, 17.279], [8.15, -31.787, 17.323], [6.083, -21.867, 17.328], [5.945, -24.815, 17.251], [5.766, -27.662, 17.28], [13.28, -26.177, 17.241], [3.569, -17.466, 17.286], [3.618, -20.45, 17.192], [3.482, -23.385, 17.207], [3.295, -26.156, 17.064], [10.852, -24.745, 17.108], [1.132, -19.085, 16.982], [1.102, -21.862, 17.044], [8.558, -20.349, 17.129], [-1.408, -20.41, 17.313], [6.11, -18.869, 17.199], [14.172, -27.589, 19.386], [11.721, -26.17, 19.386], [11.626, -29.009, 19.386], [9.364, -21.911, 19.386], [9.269, -24.75, 19.386], [9.174, -27.589, 19.386], [9.079, -30.428, 19.386], [6.913, -20.491, 19.386], [6.818, -23.33, 19.386], [6.723, -26.17, 19.386], [6.627, -29.009, 19.386], [4.557, -16.233, 19.386], [4.461, -19.072, 19.386], [4.366, -21.911, 19.386], [4.271, -24.75, 19.386], [4.176, -27.589, 19.386], [2.01, -17.652, 19.386], [1.915, -20.491, 19.386], [1.82, -23.33, 19.386], [-0.537, -19.072, 19.386], [-0.632, -21.911, 19.386], [12.411, -30.428, 21.633], [9.96, -29.009, 21.633], [9.864, -31.848, 21.633], [7.603, -24.75, 21.633], [7.508, -27.589, 21.633], [7.413, -30.428, 21.633], [14.958, -29.009, 21.633], [5.152, -23.33, 21.633], [5.057, -26.17, 21.633], [12.601, -24.75, 21.633], [12.506, -27.589, 21.633], [2.795, -19.072, 21.633], [2.7, -21.911, 21.633], [2.605, -24.75, 21.633], [10.15, -23.33, 21.633], [10.055, -26.17, 21.633], [0.249, -20.491, 21.633], [0.154, -23.33, 21.633], [7.698, -21.911, 21.633], [5.342, -17.652, 21.633], [5.247, -20.491, 21.633]]}, "structure_relaxed_by_DFT": {"cell_angstrom": [[-7.64, -4.259, 0.0], [12.067, -12.776, 0.0], [0.0, 0.0, 27.133]], "elements": ["Mo", "Mo", "Mo", "Mo", "Mo", "Mo", "Mo", "Mo", "B", "B", "B", "B", "B", "B", "B", "B", "Mo", "Mo", "Mo", "Mo", "Mo", "Mo", "Mo", "Mo", "B", "B", "B", "B", "B", "B", "B", "B", "Mo", "Mo", "Mo", "Mo", "Mo", "Mo", "Mo", "Mo", "B", "B", "B", "B", "B", "B", "B", "B", "Mo", "Mo", "Mo", "Mo", "Mo", "Mo", "Mo", "Mo", "B", "B", "B", "B", "B", "B", "B", "B", "Mo", "Mo", "Mo", "Mo", "Mo", "Mo", "Mo", "Mo", "B", "B", "B", "B", "B", "B", "B", "B", "Mo", "Mo", "Mo", "Mo", "Mo", "Mo", "Mo", "Mo", "B", "B", "B", "B", "B", "B", "B", "B", "Mo", "Mo", "Mo", "Mo", "Mo", "Mo", "Mo", "Mo", "B", "B", "B", "B", "B", "B", "B", "B", "Mo", "Mo", "Mo", "Mo", "Mo", "Mo", "Mo", "Mo", "B", "B", "B", "B", "B", "B", "B", "B", "Pd", "Pd", "Pd", "Pd", "Pd", "Pd", "Pd", "Pd", "Pd", "Pd", "Pd", "Pd", "Pd", "Pd", "Pd", "Pd", "Pd", "Pd", "Pd", "Pd", "Pd", "Pd", "Pd", "Pd", "Pd", "Pd", "Pd", "Pd", "Pd", "Pd", "Pd", "Pd", "Pd", "Pd", "Pd", "Pd", "Pd", "Pd", "Pd", "Pd", "Pd", "Pd", "Pd", "Pd", "Pd", "Pd", "Pd", "Pd", "Pd", "Pd", "Pd", "Pd", "Pd", "Pd", "Pd", "Pd", "Pd", "Pd", "Pd", "Pd", "Pd", "Pd", "Pd", "Pd", "Pd", "Pd", "Pd", "Pd", "Pd", "Pd", "Pd", "Pd", "Pd", "Pd", "Pd", "Pd", "Pd", "Pd", "Pd", "Pd", "Pd", "Pd", "Pd", "Pd"], "positions_angstrom": [[4.927, -5.542, 5.65], [-3.82, -5.542, 5.65], [7.14, -14.059, 5.65], [6.034, -9.8, 5.65], [-0.499, -11.494, 5.649], [-1.606, -7.235, 5.649], [-2.713, -2.976, 5.649], [8.248, -11.494, 5.649], [-0.396, -9.177, 5.5], [-1.502, -4.918, 5.5], [9.458, -13.436, 5.5], [8.351, -9.177, 5.5], [4.824, -7.859, 5.5], [-3.923, -7.859, 5.5], [-5.03, -3.6, 5.5], [5.931, -12.118, 5.5], [2.832, -7.217, 6.621], [1.726, -2.958, 6.621], [5.046, -15.734, 6.621], [3.939, -11.476, 6.621], [1.594, -9.819, 6.621], [0.487, -5.56, 6.621], [-0.62, -1.301, 6.621], [2.701, -14.077, 6.621], [1.63, -12.1, 6.202], [0.523, -7.842, 6.202], [-0.584, -3.583, 6.202], [10.376, -12.1, 6.202], [2.8, -4.935, 6.207], [-5.947, -4.935, 6.207], [5.014, -13.452, 6.207], [3.907, -9.194, 6.207], [5.484, -7.685, 7.715], [-3.262, -7.685, 7.715], [-4.369, -3.427, 7.715], [6.591, -11.944, 7.715], [-1.057, -9.35, 7.715], [-2.164, -5.091, 7.715], [8.796, -13.609, 7.715], [7.689, -9.35, 7.715], [0.218, -11.313, 7.713], [-0.888, -7.054, 7.713], [-1.995, -2.796, 7.713], [8.965, -11.313, 7.713], [4.207, -5.722, 7.712], [-4.539, -5.722, 7.712], [6.421, -14.239, 7.712], [5.314, -9.981, 7.712], [2.253, -5.098, 8.771], [-6.494, -5.098, 8.771], [4.466, -13.615, 8.771], [3.36, -9.356, 8.771], [2.174, -11.937, 8.771], [1.068, -7.679, 8.771], [-0.039, -3.42, 8.771], [10.921, -11.937, 8.771], [0.94, -9.985, 8.771], [-0.167, -5.726, 8.771], [-1.274, -1.468, 8.771], [2.047, -14.244, 8.771], [3.487, -7.05, 8.771], [2.38, -2.791, 8.771], [5.701, -15.567, 8.771], [4.594, -11.309, 8.771], [4.902, -5.55, 9.898], [-3.846, -5.554, 9.918], [7.12, -14.065, 9.908], [6.006, -9.806, 9.9], [-0.476, -11.494, 9.893], [-1.583, -7.235, 9.906], [-2.688, -2.968, 9.904], [8.266, -11.481, 9.913], [-0.339, -9.184, 9.902], [-1.449, -4.924, 9.91], [9.521, -13.429, 9.9], [8.405, -9.181, 9.91], [4.763, -7.858, 9.902], [-3.985, -7.861, 9.907], [-5.094, -3.607, 9.901], [5.873, -12.116, 9.906], [2.775, -7.223, 10.925], [1.681, -2.971, 10.978], [5.006, -15.753, 10.978], [3.893, -11.48, 10.943], [1.652, -9.824, 10.921], [0.526, -5.566, 10.967], [-0.567, -1.283, 10.978], [2.744, -14.074, 10.966], [1.48, -12.121, 10.947], [0.377, -7.86, 10.957], [-0.713, -3.6, 10.957], [10.239, -12.102, 10.946], [2.939, -4.929, 10.955], [-5.816, -4.932, 10.972], [5.148, -13.445, 10.957], [4.051, -9.181, 10.949], [5.427, -7.661, 12.049], [-3.308, -7.697, 12.055], [-4.425, -3.412, 12.042], [6.516, -11.917, 12.068], [-0.988, -9.396, 12.047], [-2.106, -5.111, 12.072], [8.854, -13.6, 12.039], [7.714, -9.351, 12.062], [0.176, -11.348, 12.234], [-0.918, -7.079, 12.2], [-1.97, -2.796, 12.096], [8.849, -11.346, 12.301], [4.263, -5.693, 12.225], [-4.481, -5.697, 12.244], [6.436, -14.225, 12.142], [5.353, -9.952, 12.257], [2.208, -5.114, 13.074], [-6.496, -5.09, 13.121], [4.434, -13.629, 13.073], [3.291, -9.325, 13.042], [2.231, -11.975, 13.044], [1.149, -7.709, 13.057], [-0.004, -3.436, 13.082], [10.926, -11.896, 13.06], [0.954, -10.047, 13.124], [-0.192, -5.778, 13.266], [-1.248, -1.431, 13.195], [1.947, -14.272, 13.185], [3.529, -7.013, 13.116], [2.388, -2.795, 13.166], [5.769, -15.551, 13.22], [4.551, -11.262, 13.188], [11.462, -30.984, 14.237], [9.757, -29.008, 14.982], [9.191, -32.674, 15.096], [7.629, -24.625, 15.061], [7.38, -27.771, 15.19], [7.134, -30.793, 15.054], [13.952, -30.018, 14.935], [5.338, -23.183, 15.163], [5.088, -26.394, 15.043], [12.463, -25.048, 14.867], [12.324, -27.903, 14.499], [1.78, -19.85, 14.126], [3.047, -21.967, 14.944], [3.081, -24.729, 14.314], [10.327, -23.498, 14.598], [9.965, -26.262, 14.542], [-0.455, -20.947, 14.93], [0.729, -23.24, 14.42], [8.411, -21.809, 14.921], [4.131, -18.688, 15.127], [6.126, -20.426, 15.094], [13.179, -28.913, 17.136], [10.829, -27.535, 17.038], [10.795, -30.419, 17.049], [8.515, -23.28, 17.182], [8.436, -26.147, 17.15], [8.332, -29.032, 17.243], [8.161, -31.753, 17.274], [6.1, -21.866, 17.277], [5.932, -24.785, 17.207], [5.76, -27.633, 17.248], [13.299, -26.156, 17.192], [3.556, -17.435, 17.234], [3.63, -20.453, 17.125], [3.479, -23.371, 17.166], [3.28, -26.139, 17.02], [10.871, -24.73, 17.06], [1.128, -19.068, 16.954], [1.094, -21.852, 16.995], [8.554, -20.34, 17.095], [-1.418, -20.39, 17.263], [6.096, -18.855, 17.156], [14.18, -27.59, 19.324], [11.728, -26.17, 19.324], [11.633, -29.009, 19.324], [9.372, -21.911, 19.324], [9.277, -24.75, 19.324], [9.182, -27.59, 19.324], [9.087, -30.429, 19.324], [6.921, -20.492, 19.324], [6.826, -23.331, 19.324], [6.73, -26.17, 19.324], [6.635, -29.009, 19.324], [4.564, -16.233, 19.324], [4.469, -19.072, 19.324], [4.374, -21.911, 19.324], [4.279, -24.75, 19.324], [4.184, -27.59, 19.324], [2.018, -17.653, 19.324], [1.923, -20.492, 19.324], [1.827, -23.331, 19.324], [-0.529, -19.072, 19.324], [-0.624, -21.911, 19.324], [12.419, -30.429, 21.571], [9.967, -29.009, 21.571], [9.872, -31.848, 21.571], [7.611, -24.751, 21.571], [7.516, -27.59, 21.571], [7.421, -30.429, 21.571], [14.966, -29.009, 21.571], [5.16, -23.331, 21.571], [5.064, -26.17, 21.571], [12.609, -24.751, 21.571], [12.514, -27.59, 21.571], [2.803, -19.072, 21.571], [2.708, -21.911, 21.571], [2.613, -24.751, 21.571], [10.158, -23.331, 21.571], [10.062, -26.17, 21.571], [0.257, -20.492, 21.571], [0.161, -23.331, 21.571], [7.706, -21.911, 21.571], [5.35, -17.653, 21.571], [5.255, -20.492, 21.571]]}, "work_of_adhesion_is_capped": "The calculated work to part is larger than the metal's own work of cohesion, so the work of adhesion is the latter. The work to part is the interface's, and a margin of under about 0.1 J/m² doesn't settle which would break first.", "notes_on_the_results": {"warnings": ["The first layer's atoms have moved sideways against one another by 0.7 Å in rms, so that layer has turned or rearranged under the rest of the film, and the results are for that structure. In PET-MAD this placing takes 3.40 J/m² to part, against a median of 3.30 for all 16."]}, "run_times": ["search of a film's placings with PET-MAD (212 atoms): 182 s on 16 vCPUs (AMD EPYC).", "r²SCAN+rVV10 relaxation of a slab, 6 runs (84 to 212 atoms): 83 to 2,772 s each on 16 vCPUs (AMD EPYC, Intel Xeon)."]}